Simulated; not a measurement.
{"formula": "Li5RhO5", "space_group": "C2/m", "property": "magnetic ground state among collinear orders", "method": {"name": "r²SCAN", "program": "dft", "known_error": "On oxides and halides that come out as metals without a U in our tests, it told rightly whether a magnet has a net moment or is an antiferromagnet in 25 of 44, and gave moments to 32 of 38 that have no magnetic order. Its competing phases and elements may have used any of our builds. Put on one zero, their energies agreed within 0.13 meV per atom in nine of ten, but about one magnetic run in fifty ended in another state."}, "notes": ["The moments are spins alone, and a site's is that within a sphere whose radius is about 0.4 of its atom's shortest bond. That holds only a third to three quarters of a 4d or 5d ion's spin.", "A label such as O1 counts that element's sites, in the structure's order.", "Without a U, r²SCAN can turn an insulating oxide or halide with moments into a metal.", "r²SCAN can give a metal moments that are too large, or that the real one lacks, and can choose the wrong order."], "caution": "Some of these results are doubtful; see the notes after them.", "structure": {"cell": {"a": 9.56, "b": 3.879, "c": 5.731, "beta": 108.55}, "sites": [["Li", "2a", 0, 0, 0], ["Li", "4i", 0.294, 0, 0.1608], ["Li", "4i", 0.3094, 0, 0.6383], ["Rh", "2c", 0, 0, 0.5], ["O", "2d", 0, 0.5, 0.5], ["O", "4i", 0.1466, 0, 0.325], ["O", "4i", 0.1551, 0, 0.8195]], "relaxed_in": "r²SCAN", "starting_structure": "a calculated one from the Alexandria database"}, "values": {"magnetic_order": "antiferromagnetic", "kind_of_order_is_decided_in_this_method": true, "net_moment_μB_per_formula_unit": 0.0, "site_moments_μB": {"Rh": [0.95, -0.95], "O1": [0.23, -0.23], "O2": [0.07, -0.07], "O3": [0.13, -0.13]}, "list_of_orders": [{"order": "the ground state's order (spins opposed in none of the Rh–Rh pairs at 3.88 Å, all at 5.16 Å and all at 5.74 Å)", "energy_meV_per_magnetic_atom": -6.9}, {"order": "spins opposed in none of the Rh–Rh pairs at 3.88 Å, none at 5.16 Å and all at 5.74 Å", "energy_meV_per_magnetic_atom": -4.7}, {"order": "spins opposed in none of the Rh–Rh pairs at 3.88 Å, all at 5.16 Å and none at 5.74 Å", "energy_meV_per_magnetic_atom": -0.4}, {"order": "parallel spins", "energy_meV_per_magnetic_atom": 0}, {"order": "spins opposed in all of the Rh–Rh pairs at 3.88 Å, half at 5.16 Å and all at 5.74 Å (0.7 μB on Rh)", "energy_meV_per_magnetic_atom": 119}]}, "ground_state": {"method": "r²SCAN", "program": "dft", "energy_above_hull_meV_per_atom": 36}, "notes_on_the_results": {"notes": ["By their coarse meshes of k-points, the list's energies can be several meV off.", "Spins are parallel out to 3.88 Å, and opposed in all of the Rh–Rh pairs at 5.16 Å and in all at 5.73 Å. The pairs that O bridges at over 140° are Rh–O–Rh at 3.88 Å (180°), all parallel.", "This is the lowest state found from eight collinear starts. The list's distances and energies, per Rh, are from rougher runs with fewer k-points, on the structure relaxed from parallel spins. With the two compared states relaxed and with the full k-points, this state lies 8.5 meV per Rh below parallel spins. The list leaves out further states, from +19.8 up.", "The ground state leaves out spin–orbit coupling, which is strong on Rh, and can change or remove the moments, and with them the order and any gap."]}}